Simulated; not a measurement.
{"formula": "TlPmGeBr6", "space_group": "P312", "property": "refractive index and optical absorption", "method": {"name": "r²SCAN+rVV10 by independent particles, moved to HSE06's gap, without excitons, local fields, phonons or spin–orbit coupling", "program": "our DFT code", "known_error": "We have no test with 4f electrons held in the core, and in our tests on 54 other crystals with direct gaps over 1.2 eV, it missed the refractive index measured below the gap by 3% on average."}, "notes": ["The 4f electrons of Pm are held in the core, so every transition from or to them is missing, and the real crystal can absorb light below these onsets.", "The onsets share the error of HSE06's gap. In our tests on ten halides of Tl or Pb, HSE06 without spin–orbit coupling missed the measured gap by 0.3 eV on average, either way.", "In our tests on five halides of Tl or Pb, HSE06's gap with the coupling was 0.4 to 1.0 eV narrower than the measured one.", "Coordinates of k are in the reciprocal axes of the conventional cell.", "The remaining notes are on the crystal's structure and ground state.", "Pm is calculated as trivalent, with its 4f electrons held in the core, so their moment and levels are left out. Its PAW file is pslibrary's, regenerated with an added f projector that was set by agreement with VASP.", "The gap in r²SCAN+rVV10 is usually too narrow, but the 4f levels that are left out, above all Pr's and Tb's, can really lie inside a wide gap, and make the real one narrower still.", "With spin–orbit coupling a gap in r²SCAN+rVV10 is usually too narrow, so it needn't be nearer the real one than the gap without.", "The ground state's values with spin–orbit coupling are our DFT code's without it, plus the changes that VASP finds in r²SCAN, since our DFT code can't add it with our PAW files that hold 4f electrons in the core."], "caution": "Some of these results are doubtful; see the notes after them.", "values": {"refractive_index_at_long_wavelengths": 2.07, "electronic_permittivity": 4.29, "refractive_index_at_589_nm": 2.16, "refractive_index_at_589_nm_by_polarisation": {"across c": 2.18, "along c": 2.14}, "birefringence_at_long_wavelengths": 0.033, "birefringence_at_589_nm": 0.043, "abbe_number": 15, "onset_of_direct_absorption_at_1_per_μm_eV": 4.19, "onset_above_band_gap_eV": 0.33, "onset_of_direct_absorption_at_10_per_μm_eV": 4.2, "direct_absorption_at_589_nm_per_μm": 0, "efficiency_of_an_ideal_solar_cell_0.5_μm_thick_by_direct_absorption_percent": 0.0}, "structure": {"cell": {"a": 7.324, "c": 6.863}, "sites": [["Tl", "1a", 0, 0, 0], ["Pm", "1d", "1/3", "2/3", 0.5], ["Ge", "1f", "2/3", "1/3", 0.5], ["Br", "6l", 0.3751, 0.0079, 0.2618]], "relaxed_in": "r²SCAN+rVV10", "starting_structure": "a calculated one from the Alexandria database"}, "ground_state": {"method": "r²SCAN+rVV10", "program": "our DFT code", "energy_above_hull_meV_per_atom": 55, "magnetic_order_without_4f_moments": "none"}, "notes_on_the_results": {"notes": ["Every transition is moved up by 0.56 eV, which makes the least direct gap 4.19 eV, as in HSE06. The band gap in HSE06 is 3.86 eV, and without phonons nothing is absorbed between the two.", "The transition across r²SCAN+rVV10's least direct gap, at a point near k = (0.5, −0.25, 0.25), is allowed: its Kane energy 2|p|²/m is 1.88 eV, as a mean over polarisations (2.6 across c and 0.49 along c).", "Up to 11 eV, the mean ε₂, smoothed by 0.1 eV, has peaks of 7.8 at 4.5 eV, 4.5 at 5.0 eV and 7.3 at 5.8 eV.", "Spin–orbit coupling, which is left out, narrows the least direct gap by an estimated 0.26 eV, and may move the onsets by as much.", "The remaining notes are on the crystal's structure and ground state.", "The ground state's band edges weren't searched for again with spin–orbit coupling, so its gap with that may be too wide."]}, "run_times": {"this_property": ["Our DFT code, HSE06 single point with band energies (9 atoms, 3×3×3 k-mesh, bands at 6 k-points): 2.3 min on 16 vCPUs (Intel Xeon).", "Our DFT code, r²SCAN+rVV10 single point with independent-particle optics (9 atoms, 4×4×4 k-mesh, 100 bands, k·p interpolation between the k-points): 61 s on 4 vCPUs (Intel Xeon).", "Our DFT code, r²SCAN+rVV10 single point with independent-particle optics (9 atoms, 4×4×4 k-mesh, 1 k-point for the optics, 31 empty bands): 59 s on 4 vCPUs (Intel Xeon).", "Together these used 45 vCPU-minutes."]}}